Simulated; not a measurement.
{"material": "amorphous Zr₁O₁.₇₁N₀.₁₉ on Si", "family": "amorphous insulators on silicon, germanium and other cubic channels", "design": {"channel": "Si", "host": "Zr", "guest": null, "share": 0.5, "nitrogen": 0.1}, "what": "one periodic stack of amorphous Zr₁O₁.₇₁N₀.₁₉ and Si(001), with two interfaces", "formula": "Zr38N8O80Si88", "method": "A stack is periodic, with two abrupt interfaces on Si(001), and has no native oxide, interlayer, hydrogen or fixed charge. The insulator has just enough extra anions to take the electrons of the faces' cut bonds. The insulator was melted and quenched between the faces by the learned potential PET-MAD, with every mass set to 25 u, under restraints that keep the channel whole, its back bonds free of anions, the anions apart and the film unpolarised. Then r²SCAN relaxed it for up to about eight steps at one k-point, with the channel's inner planes held, and lined up the two sides by the potentials at their atoms. The insulator's edges are medians over 6 cells of the glass alone, which PET-MAD quenched and r²SCAN relaxed. They are from PBE0 with 1/ε∞ of exact exchange, in one snapshot of PET-MAD's zero-point and 300 K vibrations. The channel's edges are HSE06's at r²SCAN's lattice, with the valence edge raised as spin–orbit coupling raises r²SCAN's. The code is our DFT code, but for the channel's lattice and spin–orbit shift and the glass's ε∞, which are VASP's.", "check_against_measurements": {"summary": "This method failed its check, against internal photoemission from one group on 12 channels and photoemission from seven groups on silicon. Between channels, a change in the insulator's conduction edge over the channel's valence edge was 0.68 eV off (root mean square), where 0.5 was allowed and predicting no change gives 0.70. A change of insulator was 0.69 eV off for electrons, against 0.64, and 0.87 for holes, against 0.92. Without silica, both were about twice as far off as predicting no change. Against internal photoemission, the conduction edges of insulators other than silica lay 0.5 eV too low on silicon, on average, and 0.5 eV too high on germanium. Barriers for holes were 0.7 eV too high on average, and Al₂O₃'s and HfO₂'s on silicon 0.9 to 2.3 eV too high. Nine of the alloy channels weren't compared, SiGe among them. The channel's gap, which the barrier for electrons subtracts, is unchecked, as are the density, the permittivity and the bonds.", "properties": {}}, "caveats": ["The potential feels no long-range field, and it sets where the ions near the interface end up, and so the interface's dipole. Melting eight pairs again in r²SCAN moved their mean barriers by up to 0.7 eV, and the standard errors leave that out.", "A stack has a gap if r²SCAN gives it over 0.3 eV at its one k-point. The others are averaged in, and the mean is unsound if they are the majority.", "By our own rule, a cell is partly crystallised if its cations' strongest Bragg peak is over half a perfect crystal's. Glassy ones have 0.15 to 0.4 of it, and some lie between.", "The hybrid's gaps of these glasses can miss those of real films by about 2 eV either way. Silica's is 9.9 eV against a measured 8.9 (Afanas'ev and Stesmans, 2000)."], "why_null": "On silicon, melts by this potential put the conduction edges of Al₂O₃, AlN and ZrO₂ 0.9 to 1.7 eV below those from internal photoemission, so such melts' barriers are left null where the cations are mostly Al or mostly Zr.", "against_photoemission": "This very pair wasn't compared. In the check's ZrO₂ on Si, the insulator's conduction edge over the channel's valence edge is 0.57 eV below the median of 3 series of measurements (whose values span 1.0 eV), and the barrier for holes is 0.30 eV above the median of 3 series of measurements (whose values span 0.6 eV). Nitrogen moves the valence edge, and this design may miss by another amount.", "this_stack": {"electron_barrier_ev": null, "hole_barrier_ev": null, "r2scan_gap_at_one_k_point_ev": 1.153}, "mean_of_all_stacks": {"electron_barrier_ev": null, "hole_barrier_ev": null, "percent_with_a_gap": 90.0}, "partly_crystallised": false, "strongest_bragg_peak_of_the_cations": 0.29, "mean_atom_of_the_channel_faces": {"bonds_to_insulator_anions": 2.0, "bonds_to_insulator_cations": 0.0, "bonds_along_the_face": 0.0, "share_with_under_four_bonds": 0.0}, "largest_force_left_ev_angstrom": 0.282, "quench_ps": 13.8, "structure_from_learned_potential": {"lattice_angstrom": [[10.88, 0.0, 0.0], [0.0, 10.88, 0.0], [0.0, 0.0, 30.167]], "sites_fractional": [["Si", 0.0061, 0.025, 0.4534], ["Si", 0.2063, 0.2263, 0.4601], ["Si", 0.9766, 0.471, 0.4573], ["Si", 0.2729, 0.7591, 0.4519], ["Si", 0.4692, 0.9659, 0.4563], ["Si", 0.7677, 0.2599, 0.4513], ["Si", 0.5118, 0.5178, 0.4538], ["Si", 0.7154, 0.7315, 0.4532], ["Si", 0.1177, 0.3689, 0.4085], ["Si", 0.3638, 0.1227, 0.4147], ["Si", 0.1211, 0.8738, 0.4113], ["Si", 0.377, 0.6243, 0.4043], ["Si", 0.6198, 0.3709, 0.4096], ["Si", 0.8789, 0.1297, 0.403], ["Si", 0.6182, 0.8767, 0.4068], ["Si", 0.8734, 0.6238, 0.4127], ["Si", 0.0012, 0.2523, 0.3588], ["Si", 0.2471, 0.9985, 0.3641], ["Si", 0.998, 0.7485, 0.3644], ["Si", 0.246, 0.497, 0.3625], ["Si", 0.493, 0.2446, 0.3649], ["Si", 0.7483, 0.0004, 0.3615], ["Si", 0.5007, 0.7496, 0.3596], ["Si", 0.7484, 0.4989, 0.3638], ["Si", 0.125, 0.125, 0.3156], ["Si", 0.375, 0.375, 0.3156], ["Si", 0.125, 0.625, 0.3156], ["Si", 0.375, 0.875, 0.3156], ["Si", 0.625, 0.125, 0.3156], ["Si", 0.875, 0.375, 0.3156], ["Si", 0.625, 0.625, 0.3156], ["Si", 0.875, 0.875, 0.3156], ["Si", 0.0, 0.0, 0.2705], ["Si", 0.25, 0.25, 0.2705], ["Si", 0.0, 0.5, 0.2705], ["Si", 0.25, 0.75, 0.2705], ["Si", 0.5, 0.0, 0.2705], ["Si", 0.75, 0.25, 0.2705], ["Si", 0.5, 0.5, 0.2705], ["Si", 0.75, 0.75, 0.2705], ["Si", 0.125, 0.375, 0.2254], ["Si", 0.375, 0.125, 0.2254], ["Si", 0.125, 0.875, 0.2254], ["Si", 0.375, 0.625, 0.2254], ["Si", 0.625, 0.375, 0.2254], ["Si", 0.875, 0.125, 0.2254], ["Si", 0.625, 0.875, 0.2254], ["Si", 0.875, 0.625, 0.2254], ["Si", 0.0, 0.25, 0.1803], ["Si", 0.25, 0.0, 0.1803], ["Si", 0.0, 0.75, 0.1803], ["Si", 0.25, 0.5, 0.1803], ["Si", 0.5, 0.25, 0.1803], ["Si", 0.75, 0.0, 0.1803], ["Si", 0.5, 0.75, 0.1803], ["Si", 0.75, 0.5, 0.1803], ["Si", 0.125, 0.125, 0.1352], ["Si", 0.375, 0.375, 0.1352], ["Si", 0.125, 0.625, 0.1352], ["Si", 0.375, 0.875, 0.1352], ["Si", 0.625, 0.125, 0.1352], ["Si", 0.875, 0.375, 0.1352], ["Si", 0.625, 0.625, 0.1352], ["Si", 0.875, 0.875, 0.1352], ["Si", 0.9976, 0.0026, 0.0873], ["Si", 0.2518, 0.2484, 0.0899], ["Si", 0.0027, 0.4992, 0.0928], ["Si", 0.2553, 0.7453, 0.0908], ["Si", 0.5025, 0.0, 0.0902], ["Si", 0.755, 0.2455, 0.0899], ["Si", 0.5029, 0.4992, 0.0878], ["Si", 0.7486, 0.7527, 0.0887], ["Si", 0.1258, 0.3776, 0.0472], ["Si", 0.3864, 0.1327, 0.0453], ["Si", 0.1327, 0.8729, 0.0473], ["Si", 0.3787, 0.6254, 0.0416], ["Si", 0.6366, 0.373, 0.045], ["Si", 0.8713, 0.1278, 0.0384], ["Si", 0.6245, 0.8788, 0.042], ["Si", 0.8871, 0.6294, 0.0486], ["Si", 0.9835, 0.2854, 0.9991], ["Si", 0.2753, 0.9847, 0.0058], ["Si", 0.033, 0.727, 0.0025], ["Si", 0.2309, 0.5142, 0.0002], ["Si", 0.5305, 0.238, 0.9975], ["Si", 0.7183, 0.0228, 0.9933], ["Si", 0.4764, 0.7775, 0.9962], ["Si", 0.7789, 0.4925, 0.0051], ["O", 0.2464, 0.3133, 0.5023], ["O", 0.9449, 0.266, 0.5659], ["O", 0.2163, 0.3897, 0.6872], ["O", 0.0956, 0.4035, 0.77], ["O", 0.5211, 0.0175, 0.697], ["Zr", 0.8221, 0.2961, 0.6332], ["O", 0.2824, 0.5351, 0.5779], ["O", 0.3277, 0.9373, 0.7572], ["O", 0.2677, 0.0645, 0.5527], ["O", 0.2911, 0.4007, 0.8427], ["O", 0.5866, 0.2412, 0.8639], ["Zr", 0.9934, 0.7565, 0.7483], ["N", 0.0981, 0.127, 0.4815], ["O", 0.7932, 0.7484, 0.8813], ["Zr", 0.8765, 0.4347, 0.5468], ["O", 0.2325, 0.6524, 0.487], ["Zr", 0.3857, 0.9037, 0.5487], ["Zr", 0.9492, 0.0716, 0.7378], ["Zr", 0.6953, 0.7401, 0.5692], ["O", 0.2429, 0.8108, 0.5758], ["Zr", 0.2256, 0.4945, 0.5184], ["O", 0.453, 0.0145, 0.6044], ["O", 0.9779, 0.2079, 0.7904], ["O", 0.5124, 0.7353, 0.9445], ["O", 0.0835, 0.2655, 0.8691], ["O", 0.858, 0.7471, 0.6069], ["O", 0.3137, 0.1483, 0.6687], ["O", 0.9219, 0.8096, 0.6889], ["Zr", 0.3852, 0.4107, 0.9042], ["Zr", 0.368, 0.7692, 0.7393], ["O", 0.5647, 0.7322, 0.8579], ["O", 0.7165, 0.3377, 0.5751], ["O", 0.9989, 0.0442, 0.9034], ["Zr", 0.9251, 0.6296, 0.6523], ["O", 0.5941, 0.8587, 0.7739], ["O", 0.5903, 0.4323, 0.7972], ["Zr", 0.4039, 0.8023, 0.885], ["O", 0.2534, 0.9247, 0.8869], ["O", 0.0331, 0.9282, 0.7725], ["Zr", 0.3474, 0.1673, 0.6007], ["O", 0.0229, 0.8082, 0.8607], ["O", 0.4639, 0.4781, 0.5038], ["O", 0.1626, 0.2196, 0.607], ["Zr", 0.074, 0.1299, 0.5547], ["Zr", 0.1682, 0.2523, 0.8039], ["O", 0.0544, 0.5256, 0.8711], ["O", 0.3407, 0.205, 0.8974], ["O", 0.5187, 0.2295, 0.7351], ["O", 0.3495, 0.7895, 0.6679], ["O", 0.3097, 0.5489, 0.7714], ["Zr", 0.9128, 0.6334, 0.8394], ["Zr", 0.2691, 0.6825, 0.6173], ["Zr", 0.9214, 0.1378, 0.8511], ["Zr", 0.6939, 0.8471, 0.8268], ["O", 0.9065, 0.9765, 0.4904], ["Zr", 0.4423, 0.3901, 0.7666], ["O", 0.98, 0.7854, 0.9575], ["O", 0.8839, 0.3994, 0.9785], ["O", 0.7434, 0.9417, 0.5743], ["Zr", 0.2237, 0.5755, 0.835], ["O", 0.0493, 0.2633, 0.951], ["N", 0.513, 0.7845, 0.583], ["Zr", 0.8664, 0.9492, 0.634], ["O", 0.8447, 0.4674, 0.8036], ["O", 0.3039, 0.7633, 0.8229], ["O", 0.5389, 0.727, 0.7065], ["Zr", 0.5646, 0.4369, 0.5637], ["N", 0.8258, 0.7481, 0.786], ["O", 0.4834, 0.3067, 0.9521], ["O", 0.5395, 0.998, 0.5046], ["Zr", 0.6948, 0.3901, 0.8502], ["Zr", 0.9059, 0.885, 0.9103], ["Zr", 0.7339, 0.998, 0.5134], ["O", 0.1538, 0.0756, 0.8329], ["O", 0.9636, 0.3125, 0.6856], ["Zr", 0.9111, 0.3751, 0.7511], ["O", 0.728, 0.5644, 0.5455], ["O", 0.8056, 0.9881, 0.8497], ["N", 0.6976, 0.3462, 0.6781], ["O", 0.8964, 0.4783, 0.614], ["O", 0.706, 0.5783, 0.9702], ["Zr", 0.1792, 0.112, 0.9051], ["O", 0.693, 0.8619, 0.6558], ["N", 0.8356, 0.2774, 0.8772], ["O", 0.1187, 0.6275, 0.6515], ["O", 0.2755, 0.4473, 0.9548], ["O", 0.8565, 0.3738, 0.4734], ["N", 0.3665, 0.862, 0.4784], ["O", 0.8071, 0.5195, 0.8868], ["O", 0.7776, 0.9493, 0.9517], ["Zr", 0.709, 0.8015, 0.722], ["O", 0.6165, 0.6228, 0.4624], ["Zr", 0.6667, 0.1525, 0.7048], ["O", 0.9777, 0.5626, 0.7205], ["Zr", 0.1332, 0.2295, 0.6746], ["O", 0.7682, 0.1171, 0.6456], ["O", 0.1889, 0.7247, 0.7302], ["Zr", 0.5107, 0.8762, 0.6454], ["O", 0.7265, 0.1764, 0.4932], ["O", 0.5639, 0.4828, 0.8911], ["O", 0.7596, 0.6249, 0.691], ["O", 0.4604, 0.4753, 0.7097], ["O", 0.4522, 0.305, 0.5837], ["Zr", 0.6553, 0.635, 0.9105], ["Zr", 0.1659, 0.5312, 0.7221], ["O", 0.5671, 0.5481, 0.6156], ["Zr", 0.9656, 0.3851, 0.9049], ["O", 0.2083, 0.0568, 0.9661], ["Zr", 0.3709, 0.1037, 0.7298], ["O", 0.7248, 0.7993, 0.503], ["O", 0.7818, 0.9888, 0.7269], ["O", 0.3708, 0.8822, 0.9832], ["O", 0.3402, 0.2305, 0.7822], ["O", 0.1551, 0.1542, 0.7376], ["O", 0.0719, 0.6549, 0.7997], ["O", 0.8016, 0.2163, 0.746], ["N", 0.03, 0.4975, 0.5106], ["O", 0.9977, 0.0621, 0.6753], ["Zr", 0.5168, 0.1323, 0.9068], ["O", 0.9857, 0.0034, 0.5872], ["Zr", 0.1609, 0.8895, 0.8272], ["Zr", 0.612, 0.5147, 0.6779], ["O", 0.3345, 0.6078, 0.8878], ["O", 0.5086, 0.9607, 0.8829], ["O", 0.1268, 0.6171, 0.9865], ["N", 0.6089, 0.1194, 0.972]]}, "structure_after_r2scan": {"lattice_angstrom": [[10.88, 0.0, 0.0], [0.0, 10.88, 0.0], [0.0, 0.0, 30.167]], "sites_fractional": [["Si", 0.0099, 0.0361, 0.4502], ["Si", 0.2132, 0.2359, 0.4561], ["Si", 0.9804, 0.4814, 0.4538], ["Si", 0.2749, 0.7684, 0.4499], ["Si", 0.474, 0.9738, 0.4511], ["Si", 0.7693, 0.273, 0.4478], ["Si", 0.5139, 0.5295, 0.4524], ["Si", 0.7178, 0.7407, 0.4489], ["Si", 0.1204, 0.3759, 0.4063], ["Si", 0.3674, 0.1297, 0.4123], ["Si", 0.1219, 0.8802, 0.4108], ["Si", 0.3769, 0.631, 0.4034], ["Si", 0.6181, 0.3797, 0.4085], ["Si", 0.8794, 0.1379, 0.4013], ["Si", 0.6196, 0.8819, 0.403], ["Si", 0.8755, 0.6314, 0.4104], ["Si", 0.0043, 0.2562, 0.3575], ["Si", 0.2493, 0.0013, 0.3632], ["Si", 0.0014, 0.7533, 0.3631], ["Si", 0.2495, 0.501, 0.3612], ["Si", 0.4961, 0.2488, 0.3634], ["Si", 0.7521, 0.0045, 0.3601], ["Si", 0.502, 0.7506, 0.3581], ["Si", 0.7505, 0.5024, 0.3628], ["Si", 0.125, 0.125, 0.3156], ["Si", 0.375, 0.375, 0.3156], ["Si", 0.125, 0.625, 0.3156], ["Si", 0.375, 0.875, 0.3156], ["Si", 0.625, 0.125, 0.3156], ["Si", 0.875, 0.375, 0.3156], ["Si", 0.625, 0.625, 0.3156], ["Si", 0.875, 0.875, 0.3156], ["Si", 0.0, 0.0, 0.2705], ["Si", 0.25, 0.25, 0.2705], ["Si", 0.0, 0.5, 0.2705], ["Si", 0.25, 0.75, 0.2705], ["Si", 0.5, 0.0, 0.2705], ["Si", 0.75, 0.25, 0.2705], ["Si", 0.5, 0.5, 0.2705], ["Si", 0.75, 0.75, 0.2705], ["Si", 0.125, 0.375, 0.2254], ["Si", 0.375, 0.125, 0.2254], ["Si", 0.125, 0.875, 0.2254], ["Si", 0.375, 0.625, 0.2254], ["Si", 0.625, 0.375, 0.2254], ["Si", 0.875, 0.125, 0.2254], ["Si", 0.625, 0.875, 0.2254], ["Si", 0.875, 0.625, 0.2254], ["Si", 0.0, 0.25, 0.1803], ["Si", 0.25, 0.0, 0.1803], ["Si", 0.0, 0.75, 0.1803], ["Si", 0.25, 0.5, 0.1803], ["Si", 0.5, 0.25, 0.1803], ["Si", 0.75, 0.0, 0.1803], ["Si", 0.5, 0.75, 0.1803], ["Si", 0.75, 0.5, 0.1803], ["Si", 0.125, 0.125, 0.1352], ["Si", 0.375, 0.375, 0.1352], ["Si", 0.125, 0.625, 0.1352], ["Si", 0.375, 0.875, 0.1352], ["Si", 0.625, 0.125, 0.1352], ["Si", 0.875, 0.375, 0.1352], ["Si", 0.625, 0.625, 0.1352], ["Si", 0.875, 0.875, 0.1352], ["Si", 0.9989, 0.9995, 0.0875], ["Si", 0.2532, 0.2453, 0.0894], ["Si", 0.0035, 0.496, 0.0924], ["Si", 0.2554, 0.7437, 0.0909], ["Si", 0.5037, 0.9969, 0.0892], ["Si", 0.7559, 0.2433, 0.0899], ["Si", 0.5052, 0.4954, 0.0879], ["Si", 0.7504, 0.7484, 0.0885], ["Si", 0.1221, 0.3693, 0.0464], ["Si", 0.3823, 0.1245, 0.0435], ["Si", 0.1289, 0.8663, 0.0467], ["Si", 0.3777, 0.6199, 0.0424], ["Si", 0.6333, 0.3634, 0.0438], ["Si", 0.8698, 0.1206, 0.0385], ["Si", 0.6248, 0.8703, 0.0408], ["Si", 0.8845, 0.6209, 0.0473], ["Si", 0.9817, 0.2726, 0.9976], ["Si", 0.2693, 0.9758, 0.0042], ["Si", 0.0314, 0.7179, 0.0019], ["Si", 0.2289, 0.508, 0.0023], ["Si", 0.5306, 0.2218, 0.9963], ["Si", 0.7216, 0.0119, 0.9925], ["Si", 0.4726, 0.7698, 0.9961], ["Si", 0.7782, 0.4797, 0.0042], ["O", 0.2539, 0.3227, 0.4984], ["O", 0.95, 0.278, 0.5629], ["O", 0.231, 0.3701, 0.6943], ["O", 0.0532, 0.3594, 0.7653], ["O", 0.5364, 0.0231, 0.6954], ["Zr", 0.8214, 0.3185, 0.6324], ["O", 0.2819, 0.5421, 0.5757], ["O", 0.3456, 0.919, 0.7449], ["O", 0.2788, 0.079, 0.5488], ["O", 0.2605, 0.375, 0.8555], ["O", 0.579, 0.2148, 0.861], ["Zr", 0.994, 0.7279, 0.7487], ["N", 0.1038, 0.1381, 0.4776], ["O", 0.7761, 0.7301, 0.879], ["Zr", 0.8816, 0.4413, 0.5431], ["O", 0.2334, 0.6626, 0.4854], ["Zr", 0.401, 0.919, 0.5437], ["Zr", 0.9856, 0.0161, 0.7323], ["Zr", 0.712, 0.7564, 0.5621], ["O", 0.261, 0.8222, 0.5662], ["Zr", 0.2301, 0.5032, 0.5156], ["O", 0.4632, 0.0247, 0.6011], ["O", 0.9767, 0.1282, 0.7876], ["O", 0.509, 0.7205, 0.9449], ["O", 0.0605, 0.2338, 0.8644], ["O", 0.8646, 0.7722, 0.604], ["O", 0.3108, 0.1349, 0.6646], ["O", 0.9324, 0.8339, 0.6958], ["Zr", 0.3773, 0.3916, 0.9073], ["Zr", 0.3795, 0.7522, 0.7252], ["O", 0.5474, 0.7029, 0.8562], ["O", 0.7166, 0.3541, 0.5751], ["O", 0.0137, 0.9972, 0.8868], ["Zr", 0.929, 0.6427, 0.6465], ["O", 0.6034, 0.8571, 0.7725], ["O", 0.5679, 0.4111, 0.7958], ["Zr", 0.3914, 0.7761, 0.8865], ["O", 0.2572, 0.9069, 0.8924], ["O", 0.0712, 0.8877, 0.7721], ["Zr", 0.3544, 0.1753, 0.5987], ["O", 0.0133, 0.7653, 0.8597], ["O", 0.4652, 0.4912, 0.5026], ["O", 0.1696, 0.2306, 0.6047], ["Zr", 0.0844, 0.145, 0.5498], ["Zr", 0.1558, 0.2209, 0.7989], ["O", 0.0352, 0.5033, 0.8704], ["O", 0.3413, 0.1757, 0.901], ["O", 0.5105, 0.2413, 0.7213], ["O", 0.3617, 0.7941, 0.6591], ["O", 0.2834, 0.4883, 0.7819], ["Zr", 0.8967, 0.6118, 0.8357], ["Zr", 0.2667, 0.6982, 0.6107], ["Zr", 0.9029, 0.112, 0.8469], ["Zr", 0.6606, 0.8404, 0.8325], ["O", 0.9113, 0.9907, 0.4878], ["Zr", 0.4342, 0.3833, 0.7572], ["O", 0.9753, 0.7705, 0.9562], ["O", 0.8819, 0.3854, 0.9769], ["O", 0.7521, 0.9662, 0.57], ["Zr", 0.2063, 0.5501, 0.8416], ["O", 0.0379, 0.2399, 0.948], ["N", 0.5358, 0.8, 0.5778], ["Zr", 0.8735, 0.9675, 0.6269], ["O", 0.822, 0.4668, 0.798], ["O", 0.2794, 0.7428, 0.8291], ["O", 0.5589, 0.7478, 0.6966], ["Zr", 0.5632, 0.4526, 0.5635], ["N", 0.8318, 0.7394, 0.7824], ["O", 0.4849, 0.2893, 0.9508], ["O", 0.5466, 0.0105, 0.4985], ["Zr", 0.6801, 0.3692, 0.846], ["Zr", 0.8971, 0.8592, 0.9074], ["Zr", 0.7398, 0.0169, 0.5089], ["O", 0.1928, 0.0616, 0.8315], ["O", 0.9667, 0.3116, 0.6787], ["Zr", 0.8693, 0.3852, 0.7394], ["O", 0.7299, 0.5767, 0.5446], ["O", 0.7883, 0.9661, 0.8535], ["N", 0.7235, 0.3882, 0.6836], ["O", 0.9056, 0.4929, 0.6092], ["O", 0.7058, 0.5623, 0.968], ["Zr", 0.1726, 0.1043, 0.9047], ["O", 0.7107, 0.8895, 0.6545], ["N", 0.8212, 0.2582, 0.8725], ["O", 0.1036, 0.6805, 0.6353], ["O", 0.2752, 0.4315, 0.9593], ["O", 0.859, 0.3863, 0.4692], ["N", 0.3732, 0.8711, 0.4744], ["O", 0.792, 0.4989, 0.8827], ["O", 0.7881, 0.945, 0.9506], ["Zr", 0.7258, 0.8229, 0.7218], ["O", 0.6184, 0.6347, 0.4615], ["Zr", 0.6765, 0.1557, 0.706], ["O", 0.9823, 0.5593, 0.7104], ["Zr", 0.1312, 0.2209, 0.6715], ["O", 0.7719, 0.14, 0.6462], ["O", 0.212, 0.6769, 0.7236], ["Zr", 0.53, 0.8875, 0.6412], ["O", 0.7298, 0.1951, 0.4914], ["O", 0.5544, 0.4591, 0.8893], ["O", 0.767, 0.6519, 0.6861], ["O", 0.4589, 0.5378, 0.7181], ["O", 0.4583, 0.3146, 0.5818], ["Zr", 0.645, 0.6103, 0.9091], ["Zr", 0.1564, 0.4963, 0.732], ["O", 0.5529, 0.5518, 0.6185], ["Zr", 0.9486, 0.3606, 0.9018], ["O", 0.1911, 0.0438, 0.9659], ["Zr", 0.3733, 0.0943, 0.7251], ["O", 0.7371, 0.8143, 0.4972], ["O", 0.7929, 0.0081, 0.7288], ["O", 0.369, 0.8757, 0.9817], ["O", 0.3327, 0.2253, 0.7759], ["O", 0.1554, 0.1265, 0.7328], ["O", 0.0629, 0.6058, 0.7944], ["O", 0.7756, 0.2387, 0.7543], ["N", 0.0341, 0.5035, 0.5071], ["O", 0.0071, 0.0612, 0.668], ["Zr", 0.5157, 0.1068, 0.905], ["O", 0.9966, 0.0166, 0.58], ["Zr", 0.1502, 0.8764, 0.8365], ["Zr", 0.6116, 0.5505, 0.6794], ["O", 0.3281, 0.5892, 0.8918], ["O", 0.5208, 0.9331, 0.8759], ["O", 0.1307, 0.6132, 0.9857], ["N", 0.6084, 0.103, 0.9704]]}, "definitions": "The barrier for holes is the channel's valence edge less the insulator's, and that for electrons is the insulator's conduction edge less the channel's. By our own rule, the glass's valence edge passes over one filled level for every 20 anions, which in oxides usually puts it 0.2 to 0.7 eV under the highest, and with nitrogen can put it further. Its conduction edge passes over up to as many empty levels that are spread over fewer than ten atoms.", "run_times": ["r²SCAN and HSE06 on the channel's crystal in our DFT code (8 atoms): 26 s on 16 vCPUs (Intel Xeon).", "melt, quench and vibrations of the glass with PET-MAD, 6 runs (99 atoms): 1,173 to 2,043 s each on 4 vCPUs (AMD EPYC, Intel Xeon).", "r²SCAN relaxation of the glass in our DFT code, 6 runs (99 atoms): 108 to 392 s each on 16 vCPUs (AMD EPYC).", "levels of the glass in our DFT code, once with HSE06 and twice with dielectric-dependent PBE0, 6 runs (99 atoms): 217 to 528 s each on 16 vCPUs (AMD EPYC, Intel Xeon).", "melt and quench of the insulator on the channel with PET-MAD, 10 runs (214 atoms): 862 to 1,355 s each on 16 vCPUs (AMD EPYC, Intel Xeon).", "r²SCAN relaxation of the stack in our DFT code, 10 runs (214 atoms): 119 to 352 s each on 16 vCPUs (AMD EPYC, Intel Xeon)."]}